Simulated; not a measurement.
{"formula": "Cd3BeO4", "space_group": "Pmn2_1", "property": "spin–orbit splittings at the band edges", "method": {"name": "r²SCAN with spin–orbit coupling", "program": "dft", "known_error": "In our tests on 11 semiconductors with no atom heavier than tellurium, r²SCAN's split-off energies were typically 5% under the measured ones (in Carrier and Wei, arXiv:cond-mat/0403409), while its gaps are usually too narrow, and its spin splittings have had only one test against measurement (Sakano et al., arXiv:1205.3005)."}, "notes": ["The bands, and so the gap, were made self-consistent with spin–orbit coupling, with no atom moved.", "The remaining notes are on the crystal's structure and ground state.", "The gap of an oxide of Zn, Cd, In or tetravalent Sn in r²SCAN is often half the real one."], "values": {"r²SCAN_gap_without_the_coupling_eV": 0.86, "r²SCAN_gap_with_the_coupling_eV": 0.86, "valence_top_at": "Γ", "conduction_bottom_at": "Γ", "valence_spin_splitting_meV": 0, "valence_spin_splitting_coefficient_α_eV_Å": "under 0.05", "conduction_spin_splitting_meV": 0, "conduction_spin_splitting_coefficient_α_eV_Å": "under 0.05"}, "structure": {"cell": {"a": 6.666, "b": 5.839, "c": 5.415}, "sites": [["Cd", "2a", 0, 0.1474, 0], ["Cd", "4b", 0.2449, 0.3259, 0.4961], ["Be", "2a", 0, 0.8228, 0.4931], ["O", "2a", 0, 0.0914, 0.5959], ["O", "2a", 0, 0.818, 0.1909], ["O", "4b", 0.2081, 0.6884, 0.5922]], "relaxed_in": "r²SCAN", "starting_structure": "a calculated one from the Alexandria database"}, "ground_state": {"method": "r²SCAN", "program": "dft", "energy_above_hull_meV_per_atom": 107, "magnetic_order": "none"}, "notes_on_the_results": {"notes": ["Without the coupling, neither edge is a threefold level that lies clear of the other bands, so no split-off energy is given.", "Spins at the valence edge: the band's two branches lie within 1 meV of each other. Near Γ they have no splitting that is linear in k, or one with a coefficient under 0.05 eV Å.", "Spins at the conduction edge: the band's two branches lie within 1 meV of each other. Near Γ they have no splitting that is linear in k, or one with a coefficient under 0.05 eV Å."]}, "run_times": {"this_property": ["r²SCAN+SOC single point with band energies (16 atoms, 72 k-points, with a search for the band edges over many further k-points): 53 s on 16 vCPUs (AMD EPYC)."]}}